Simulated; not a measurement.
{"pair": "Ge–Se", "atomic_numbers": [32, 34], "series": ["Short-range repulsion between Ge and another atom", "Short-range repulsion between Se and another atom"], "about": "The energy of two neutral atoms as they're pushed together, over that of the separate atoms in the same method. It sets how an ion scatters and slows in plasma etching, sputtering and implantation. Each value is that of the lowest electronic state found with the nuclei at rest. A real collision can be too fast to stay in that state, and can eject electrons, and in a solid the neighbours change the last few eV.", "method": "All-electron calculations in PySCF, spin-unrestricted, with scalar relativity (spin-free X2C), Gaussian nuclei, density fitting and no spin–orbit coupling. The basis is Dyall's uncontracted all-electron triple-zeta one, to which we added even-tempered diffuse functions, and d and f functions in its gaps. It has no counterpoise correction. Of the functionals, r²SCAN is the main one, and only ωB97M-V has a term for dispersion.", "search": "At each distance r²SCAN searched the spins and the numbers of filled σ, π, δ and φ orbitals, in the like double-zeta basis, with real orbitals and the symmetry C2v. It moved one electron at a time, tried the neighbouring distances' configurations and orbitals, and tried opposite spins on the two atoms. The other methods ranked up to twelve of its configurations within 2 eV of its lowest, in that basis. Its own lowest few and each of theirs were then run in the triple-zeta basis, where each method gives its lowest. They all start from r²SCAN's orbitals, so they can miss a state that it puts higher or lacks, as where Hartree–Fock would part the two spins further, or slide into another of the same symmetry. No solution's stability was tested, so one may be a saddle point, and too high. For each free atom, up to eight within 2 eV were run in every method. A d-block atom was also run from every high-spin filling of its s and d orbitals, and of their hybrids. Under about 100 eV, Hartree–Fock then made a like search of its own for the pair, and gives the lower of its two results. MP2 and CCSD(T) weren't run on that search's states.", "correlated_methods": "CCSD(T) is unrestricted MP2 in the triple-zeta basis, plus the difference between CCSD(T) and MP2 in the double-zeta one, without its highest empty orbitals. For the pair it's the lowest over the configurations that are lowest in r²SCAN, ωB97M-V or MP2. A run with an amplitude over 0.6 has broken down, and isn't counted, for the pair or for an atom. CCSD(T) also needs the same Hartree–Fock determinant in both bases. So under 100 eV it isn't given where a jump in the difference between their MP2 correlation energies suggests otherwise, as at about 0.2% of points. MP2 and CCSD(T) correlate the outer 30 of the 66 electrons, and are given only at distances where a gap still lies between those and the rest. In MP2 tests of four heavy pairs that freeze shallow shells, that raised the repulsion by up to 4% at 20 to 110 eV, and by up to 16% at a few eV.", "formulas": "ZBL, Kr–C and Molière aren't calculations of this pair. They're the general screened Coulomb formulas that simulators of sputtering and implantation use, with the last two on Firsov's screening length, as in SDTrimSP's manual (Mutzke et al., report IPP 2019-02).", "numerical_checks": "A sample of 89 pairs was searched again, about twice as widely. Atoms with open d shells are the hardest to search, and there is one such atom in 39 of those pairs, and two in 14. Of the sample's 1845 distances, the second search was over 0.05 eV lower at 5 (at worst by 0.08 eV, for Mg–La at 2.2 Å, or 4% of its energy of 2.11 eV), and the first at 4 (at worst by 0.12 eV, for Br–Zr at 2 Å, or 7.1% of its energy of -1.67 eV). At 24 test geometries of 12 pairs, a much finer grid, exact integrals on the same density, and dropping fewer nearly dependent functions each moved r²SCAN's repulsion by at most 0.004 eV, and at most 0.7%.", "lab_check": "This sort of pair hasn't been checked against measurements, which we have only for pairs of noble gases. Pairs of noble gases missed our check against 26 curves of 14 pairs, which were fitted to the scattering of fast beams between 1954 and 1974, and mostly come from one review (Leonas, Sov. Phys. Usp. 15, 266 (1973)). At the middles of those curves, from 0.4 to 78 eV, r²SCAN's closest approach is off by a mean 5.4% (the mark was 5%, the signed mean is +3.7% and the worst 13%), CCSD(T)'s by 5.4% and the ZBL formula's by 9.7%. In its changes between pairs, of a mean 0.61 Å, r²SCAN is off by 21% (the mark was a third), with the right sign in 219 of the 222 over 0.1 Å.", "free_atoms_in_r²SCAN": {"Ge": {"spin": 2, "highest_filled_level_eV": -4.69}, "Se": {"spin": 2, "highest_filled_level_eV": -5.98}}, "energies_eV": [{"distance_Å": 0.25, "r²SCAN": 11011.1, "LDA": 10988.2, "PBE0": 11005.3, "ωB97M-V": 11011.1, "Hartree–Fock": 11017.5, "ZBL": 11191.4, "Kr–C": 11001.6, "Molière": 11031.3}, {"distance_Å": 0.3, "r²SCAN": 7175.1, "LDA": 7157.6, "PBE0": 7170.6, "ωB97M-V": 7175.6, "Hartree–Fock": 7180.3, "ZBL": 7241.7, "Kr–C": 7166.1, "Molière": 7447.8}, {"distance_Å": 0.35, "r²SCAN": 4754.8, "LDA": 4741.7, "PBE0": 4751.7, "ωB97M-V": 4755.8, "Hartree–Fock": 4757.8, "ZBL": 4892.2, "Kr–C": 4861.4, "Molière": 5261.8}, {"distance_Å": 0.4, "r²SCAN": 3305.2, "LDA": 3294.5, "PBE0": 3303.3, "ωB97M-V": 3306.7, "Hartree–Fock": 3309.5, "ZBL": 3418.2, "Kr–C": 3402.0, "Molière": 3837.8}, {"distance_Å": 0.45, "r²SCAN": 2371.3, "LDA": 2360.8, "PBE0": 2370.8, "ωB97M-V": 2373.7, "Hartree–Fock": 2382.7, "ZBL": 2453.7, "Kr–C": 2440.9, "Molière": 2864.1}, {"distance_Å": 0.5, "r²SCAN": 1724.3, "LDA": 1715.1, "PBE0": 1723.1, "ωB97M-V": 1725.8, "Hartree–Fock": 1730.6, "ZBL": 1800.8, "Kr–C": 1788.0, "Molière": 2174.0}, {"distance_Å": 0.6, "r²SCAN": 972.6, "LDA": 966.5, "PBE0": 972.0, "ωB97M-V": 974.0, "Hartree–Fock": 976.7, "ZBL": 1021.6, "Kr–C": 1008.5, "Molière": 1298.1}, {"distance_Å": 0.7, "r²SCAN": 554.1, "LDA": 549.1, "PBE0": 554.0, "ωB97M-V": 555.0, "Hartree–Fock": 558.2, "MP2": 553.8, "CCSD(T)": 554.5, "ZBL": 610.7, "Kr–C": 599.2, "Molière": 800.9}, {"distance_Å": 0.8, "r²SCAN": 313.3, "LDA": 309.7, "PBE0": 313.5, "ωB97M-V": 314.2, "Hartree–Fock": 316.2, "MP2": 312.4, "CCSD(T)": 313.0, "ZBL": 379.4, "Kr–C": 370.2, "Molière": 505.3}, {"distance_Å": 0.9, "r²SCAN": 185.7, "LDA": 182.8, "PBE0": 186.0, "ωB97M-V": 186.5, "Hartree–Fock": 188.5, "MP2": 184.8, "CCSD(T)": 185.4, "ZBL": 243.0, "Kr–C": 235.5, "Molière": 324.1}, {"distance_Å": 1.0, "r²SCAN": 114.4, "LDA": 112.0, "PBE0": 114.8, "ωB97M-V": 115.1, "Hartree–Fock": 117.4, "MP2": 113.7, "CCSD(T)": 114.3, "ZBL": 159.5, "Kr–C": 153.2, "Molière": 210.5}, {"distance_Å": 1.1, "r²SCAN": 71.99, "LDA": 69.76, "PBE0": 72.34, "ωB97M-V": 72.55, "Hartree–Fock": 75.08, "MP2": 71.36, "CCSD(T)": 72.04, "ZBL": 106.9, "Kr–C": 101.4, "Molière": 138.1}, {"distance_Å": 1.2, "r²SCAN": 45.16, "LDA": 43.13, "PBE0": 45.48, "ωB97M-V": 45.61, "Hartree–Fock": 48.3, "MP2": 44.63, "CCSD(T)": 45.31, "ZBL": 73.04, "Kr–C": 67.96, "Molière": 91.38}, {"distance_Å": 1.3, "r²SCAN": 27.52, "LDA": 25.65, "PBE0": 27.79, "ωB97M-V": 27.87, "Hartree–Fock": 30.59, "MP2": 27.05, "CCSD(T)": 27.7, "ZBL": 50.74, "Kr–C": 46.04, "Molière": 60.88}, {"distance_Å": 1.4, "r²SCAN": 15.69, "LDA": 13.99, "PBE0": 15.93, "ωB97M-V": 15.97, "Hartree–Fock": 18.62, "MP2": 15.3, "CCSD(T)": 15.89, "ZBL": 35.79, "Kr–C": 31.45, "Molière": 40.81}, {"distance_Å": 1.5, "r²SCAN": 7.752, "LDA": 6.209, "PBE0": 7.966, "ωB97M-V": 7.995, "Hartree–Fock": 10.53, "MP2": 7.435, "CCSD(T)": 7.964, "ZBL": 25.61, "Kr–C": 21.63, "Molière": 27.49}, {"distance_Å": 1.6, "r²SCAN": 2.489, "LDA": 1.081, "PBE0": 2.684, "ωB97M-V": 2.71, "Hartree–Fock": 5.131, "MP2": 2.243, "CCSD(T)": 2.703, "ZBL": 18.57, "Kr–C": 14.95, "Molière": 18.6}, {"distance_Å": 1.8, "r²SCAN": -3.06, "LDA": -4.281, "PBE0": -2.89, "ωB97M-V": -2.837, "Hartree–Fock": -0.584, "MP2": -3.183, "CCSD(T)": -2.842, "ZBL": 10.1, "Kr–C": 7.245, "Molière": 8.615}, {"distance_Å": 2.0, "r²SCAN": -4.965, "LDA": -6.096, "PBE0": -4.804, "ωB97M-V": -4.694, "Hartree–Fock": -2.512, "MP2": -4.997, "CCSD(T)": -4.747, "ZBL": 5.717, "Kr–C": 3.559, "Molière": 4.039}], "closest_approach": {"about": "The turning point of a head-on collision with that energy in the centre-of-mass frame, by interpolating each method's energies.", "values": [{"energy_eV": 1, "distance_Å": {"r²SCAN": 1.638, "LDA": 1.602, "PBE0": 1.644, "ωB97M-V": 1.644, "Hartree–Fock": 1.72, "MP2": 1.632, "CCSD(T)": 1.644, "ZBL": 2.682, "Kr–C": 2.365, "Molière": 2.375}, "formulas'_errors_in_%_of_r²SCAN's_distance": {"ZBL": 63.7, "Kr–C": 44.3, "Molière": 45.0}, "of_the_methods_but_Hartree–Fock": {"spread_in_%_of_r²SCAN's_distance": 2.6, "against_ZBL": "all stop the atoms closer together"}}, {"energy_eV": 3, "distance_Å": {"r²SCAN": 1.588, "LDA": 1.557, "PBE0": 1.592, "ωB97M-V": 1.593, "Hartree–Fock": 1.654, "MP2": 1.582, "CCSD(T)": 1.593, "ZBL": 2.241, "Kr–C": 2.049, "Molière": 2.079}, "formulas'_errors_in_%_of_r²SCAN's_distance": {"ZBL": 41.1, "Kr–C": 29.0, "Molière": 30.9}, "of_the_methods_but_Hartree–Fock": {"spread_in_%_of_r²SCAN's_distance": 2.3, "against_ZBL": "all stop the atoms closer together"}}, {"energy_eV": 10, "distance_Å": {"r²SCAN": 1.467, "LDA": 1.446, "PBE0": 1.47, "ωB97M-V": 1.471, "Hartree–Fock": 1.508, "MP2": 1.463, "CCSD(T)": 1.47, "ZBL": 1.803, "Kr–C": 1.711, "Molière": 1.761}, "formulas'_errors_in_%_of_r²SCAN's_distance": {"ZBL": 22.9, "Kr–C": 16.6, "Molière": 20.0}, "of_the_methods_but_Hartree–Fock": {"spread_in_%_of_r²SCAN's_distance": 1.7, "against_ZBL": "all stop the atoms closer together"}}, {"energy_eV": 30, "distance_Å": {"r²SCAN": 1.283, "LDA": 1.271, "PBE0": 1.285, "ωB97M-V": 1.286, "Hartree–Fock": 1.304, "MP2": 1.28, "CCSD(T)": 1.284, "ZBL": 1.452, "Kr–C": 1.413, "Molière": 1.478}, "formulas'_errors_in_%_of_r²SCAN's_distance": {"ZBL": 13.2, "Kr–C": 10.1, "Molière": 15.2}, "of_the_methods_but_Hartree–Fock": {"spread_in_%_of_r²SCAN's_distance": 1.1, "against_ZBL": "all stop the atoms closer together"}}, {"energy_eV": 100, "distance_Å": {"r²SCAN": 1.029, "LDA": 1.024, "PBE0": 1.03, "ωB97M-V": 1.03, "Hartree–Fock": 1.035, "MP2": 1.027, "CCSD(T)": 1.029, "ZBL": 1.117, "Kr–C": 1.103, "Molière": 1.178}, "formulas'_errors_in_%_of_r²SCAN's_distance": {"ZBL": 8.6, "Kr–C": 7.2, "Molière": 14.5}, "of_the_methods_but_Hartree–Fock": {"spread_in_%_of_r²SCAN's_distance": 0.6, "against_ZBL": "all stop the atoms closer together"}}, {"energy_eV": 300, "distance_Å": {"r²SCAN": 0.808, "LDA": 0.806, "PBE0": 0.808, "ωB97M-V": 0.809, "Hartree–Fock": 0.81, "MP2": 0.807, "CCSD(T)": 0.808, "ZBL": 0.852, "Kr–C": 0.846, "Molière": 0.918}, "formulas'_errors_in_%_of_r²SCAN's_distance": {"ZBL": 5.4, "Kr–C": 4.7, "Molière": 13.6}, "of_the_methods_but_Hartree–Fock": {"spread_in_%_of_r²SCAN's_distance": 0.3, "against_ZBL": "all stop the atoms closer together"}}, {"energy_eV": 1000, "distance_Å": {"r²SCAN": 0.595, "LDA": 0.594, "PBE0": 0.595, "ωB97M-V": 0.595, "Hartree–Fock": 0.596, "ZBL": 0.604, "Kr–C": 0.602, "Molière": 0.653}, "formulas'_errors_in_%_of_r²SCAN's_distance": {"ZBL": 1.5, "Kr–C": 1.1, "Molière": 9.8}, "of_the_methods_but_Hartree–Fock": {"spread_in_%_of_r²SCAN's_distance": 0.2, "against_ZBL": "all stop the atoms closer together"}}, {"energy_eV": 3000, "distance_Å": {"r²SCAN": 0.4142, "LDA": 0.4137, "PBE0": 0.4141, "ωB97M-V": 0.4143, "Hartree–Fock": 0.4146, "ZBL": 0.4192, "Kr–C": 0.4185, "Molière": 0.4419}, "formulas'_errors_in_%_of_r²SCAN's_distance": {"ZBL": 1.2, "Kr–C": 1.0, "Molière": 6.7}, "of_the_methods_but_Hartree–Fock": {"spread_in_%_of_r²SCAN's_distance": 0.1, "against_ZBL": "all stop the atoms closer together"}}]}, "momentum_transfer_cross_section": {"about": "The classical scattering integral of 1 − cos θ over the impact area, at that energy in the centre-of-mass frame, by our own quadrature. A calculated curve counts only where it's positive, so the pair's attraction is left out. The nuclear stopping is the energy that the moving atom loses to one at rest, integrated over the impact area, and so is that area times half its loss in a head-on collision. It's for the elements' mean masses, and leaves out electronic stopping.", "values": [{"energy_eV": 100, "area_Å²": {"r²SCAN": 3.89, "LDA": 3.84, "PBE0": 3.9, "ωB97M-V": 3.9, "Hartree–Fock": 3.96, "MP2": 3.88, "CCSD(T)": 3.89, "ZBL": 4.6, "Kr–C": 4.46, "Molière": 5.01}, "formulas'_errors_in_%_of_r²SCAN's_area": {"ZBL": 18.2, "Kr–C": 14.7, "Molière": 28.8}, "nuclear_stopping": {"Ge on Se": {"energy_in_the_laboratory_eV": 192, "eV_Å²": {"r²SCAN": 373.0, "ZBL": 440.0}}, "Se on Ge": {"energy_in_the_laboratory_eV": 209, "eV_Å²": {"r²SCAN": 405.0, "ZBL": 479.0}}}}, {"energy_eV": 300, "area_Å²": {"r²SCAN": 2.43, "LDA": 2.42, "PBE0": 2.43, "ωB97M-V": 2.44, "Hartree–Fock": 2.44, "MP2": 2.43, "CCSD(T)": 2.43, "ZBL": 2.75, "Kr–C": 2.71, "Molière": 3.15}, "formulas'_errors_in_%_of_r²SCAN's_area": {"ZBL": 12.9, "Kr–C": 11.3, "Molière": 29.5}, "nuclear_stopping": {"Ge on Se": {"energy_in_the_laboratory_eV": 576, "eV_Å²": {"r²SCAN": 699.0, "ZBL": 790.0}}, "Se on Ge": {"energy_in_the_laboratory_eV": 626, "eV_Å²": {"r²SCAN": 760.0, "ZBL": 858.0}}}}, {"energy_eV": 1000, "area_Å²": {"r²SCAN": 1.37, "LDA": 1.36, "PBE0": 1.37, "ωB97M-V": 1.37, "Hartree–Fock": 1.37, "ZBL": 1.44, "Kr–C": 1.42, "Molière": 1.69}, "formulas'_errors_in_%_of_r²SCAN's_area": {"ZBL": 5.0, "Kr–C": 4.1, "Molière": 23.5}, "nuclear_stopping": {"Ge on Se": {"energy_in_the_laboratory_eV": 1920, "eV_Å²": {"r²SCAN": 1310.0, "ZBL": 1380.0}}, "Se on Ge": {"energy_in_the_laboratory_eV": 2087, "eV_Å²": {"r²SCAN": 1430.0, "ZBL": 1500.0}}}}, {"energy_eV": 3000, "area_Å²": {"r²SCAN": 0.709, "LDA": 0.707, "PBE0": 0.708, "ωB97M-V": 0.709, "Hartree–Fock": 0.71, "ZBL": 0.725, "Kr–C": 0.722, "Molière": 0.832}, "formulas'_errors_in_%_of_r²SCAN's_area": {"ZBL": 2.3, "Kr–C": 1.8, "Molière": 17.4}, "nuclear_stopping": {"Ge on Se": {"energy_in_the_laboratory_eV": 5759, "eV_Å²": {"r²SCAN": 2040.0, "ZBL": 2080.0}}, "Se on Ge": {"energy_in_the_laboratory_eV": 6262, "eV_Å²": {"r²SCAN": 2210.0, "ZBL": 2270.0}}}}]}, "electronic_states": {"about": "In r²SCAN. The screening is the energy as a share of the bare nuclei's repulsion. The spin is the excess of electrons with one spin over those with the other, or 2S. Where S² is well over S(S + 1), the determinant mixes several spin states, and its spin needn't be the true ground state's. Other methods' spins are given where their lowest configuration's differs. A dipole is positive if the second atom's end is. The next configuration's energy is over the lowest's, and is given only where one that was run lies within 1 eV. It has to differ in its numbers of σ, π, δ or φ electrons, or of doubly filled orbitals.", "values": [{"distance_Å": 0.25, "screening": 0.176, "electrons": "26 σ, 28 π, 12 δ", "spin": 0, "S²": 0.0, "highest_filled_level_eV": -2.45, "dipole_D": 2.33, "starts_tried": 10}, {"distance_Å": 0.3, "screening": 0.137, "electrons": "28 σ, 26 π, 12 δ", "spin": 2, "S²": 2.0, "highest_filled_level_eV": -2.58, "dipole_D": 2.14, "starts_tried": 12}, {"distance_Å": 0.35, "screening": 0.106, "electrons": "28 σ, 26 π, 12 δ", "spin": 2, "S²": 2.01, "highest_filled_level_eV": -3.54, "dipole_D": 1.9, "starts_tried": 14}, {"distance_Å": 0.4, "screening": 0.0844, "electrons": "28 σ, 26 π, 12 δ", "spin": 2, "S²": 2.01, "highest_filled_level_eV": -5.49, "dipole_D": 1.51, "starts_tried": 17}, {"distance_Å": 0.45, "screening": 0.0681, "electrons": "28 σ, 28 π, 10 δ", "spin": 2, "S²": 2.0, "highest_filled_level_eV": -3.91, "dipole_D": 1.28, "next_configuration_eV": 0.66, "starts_tried": 20}, {"distance_Å": 0.5, "screening": 0.055, "electrons": "28 σ, 28 π, 10 δ", "spin": 2, "S²": 2.0, "highest_filled_level_eV": -3.23, "dipole_D": 0.73, "next_configuration_eV": 0.66, "starts_tried": 22}, {"distance_Å": 0.6, "screening": 0.0372, "electrons": "28 σ, 29 π, 9 δ", "spin": 2, "S²": 2.04, "highest_filled_level_eV": -2.69, "dipole_D": 0.95, "next_configuration_eV": 0.12, "starts_tried": 25}, {"distance_Å": 0.7, "screening": 0.0248, "electrons": "30 σ, 28 π, 8 δ", "spin": 0, "S²": 0.0, "highest_filled_level_eV": -2.54, "dipole_D": 0.67, "next_configuration_eV": 0.68, "starts_tried": 16}, {"distance_Å": 0.8, "screening": 0.016, "electrons": "30 σ, 28 π, 8 δ", "spin": 0, "S²": 0.0, "highest_filled_level_eV": -2.81, "dipole_D": 0.86, "starts_tried": 14}, {"distance_Å": 0.9, "screening": 0.0107, "electrons": "30 σ, 28 π, 8 δ", "spin": 0, "S²": 0.0, "highest_filled_level_eV": -3.25, "dipole_D": 1.08, "starts_tried": 8}, {"distance_Å": 1.0, "screening": 0.0073, "electrons": "30 σ, 28 π, 8 δ", "spin": 0, "S²": 0.0, "highest_filled_level_eV": -3.72, "dipole_D": 1.22, "starts_tried": 8}, {"distance_Å": 1.1, "screening": 0.00505, "electrons": "30 σ, 28 π, 8 δ", "spin": 0, "S²": 0.0, "highest_filled_level_eV": -4.19, "dipole_D": 1.28, "starts_tried": 7}, {"distance_Å": 1.2, "screening": 0.00346, "electrons": "30 σ, 28 π, 8 δ", "spin": 0, "S²": 0.0, "highest_filled_level_eV": -4.65, "dipole_D": 1.27, "starts_tried": 10}, {"distance_Å": 1.3, "screening": 0.00228, "electrons": "30 σ, 28 π, 8 δ", "spin": 0, "S²": 0.0, "highest_filled_level_eV": -5.07, "dipole_D": 1.18, "starts_tried": 9}, {"distance_Å": 1.4, "screening": 0.0014, "electrons": "30 σ, 28 π, 8 δ", "spin": 0, "S²": 0.0, "highest_filled_level_eV": -5.45, "dipole_D": 1.01, "starts_tried": 6}, {"distance_Å": 1.5, "screening": 0.000742, "electrons": "30 σ, 28 π, 8 δ", "spin": 0, "S²": 0.0, "highest_filled_level_eV": -5.79, "dipole_D": 0.76, "starts_tried": 6}, {"distance_Å": 1.6, "screening": 0.000254, "electrons": "30 σ, 28 π, 8 δ", "spin": 0, "S²": 0.0, "highest_filled_level_eV": -6.08, "dipole_D": 0.45, "starts_tried": 6}, {"distance_Å": 1.8, "screening": -0.000352, "electrons": "30 σ, 28 π, 8 δ", "spin": 0, "S²": 0.0, "highest_filled_level_eV": -6.54, "dipole_D": -0.31, "starts_tried": 6}, {"distance_Å": 2.0, "screening": -0.000634, "electrons": "30 σ, 28 π, 8 δ", "spin": 0, "S²": 0.0, "highest_filled_level_eV": -6.84, "dipole_D": -1.15, "starts_tried": 6}]}, "convergence_with_the_basis": [{"distance_Å": 0.4, "r²SCAN_eV": {"double_zeta": 3352.2, "triple_zeta": 3305.2, "quadruple_zeta": 3300.4}, "triple_over_quadruple_in_%": 0.1}, {"distance_Å": 0.8, "r²SCAN_eV": {"double_zeta": 314.7, "triple_zeta": 313.3, "quadruple_zeta": 312.8}, "triple_over_quadruple_in_%": 0.2}, {"distance_Å": 1.3, "r²SCAN_eV": {"double_zeta": 27.58, "triple_zeta": 27.52, "quadruple_zeta": 27.43}, "triple_over_quadruple_in_%": 0.3}, {"distance_Å": 1.6, "r²SCAN_eV": {"double_zeta": 2.515, "triple_zeta": 2.489, "quadruple_zeta": 2.471}, "triple_over_quadruple_in_%": 0.7}], "against_VASP": {"about": "How close VASP's PAW files can come. These are other runs than those above: r²SCAN without spin and with Fermi smearing of 0.3 eV, for the pair and its atoms, so that both codes treat spin and occupations alike. The values are free energies. VASP had its PBE-made files, a cubic box of 11 Å and the stated cutoff. Its error is against PySCF with all electrons, and includes those of its frozen cores, its overlapping spheres, its cutoff and its box, and that of PySCF's basis. The box's reached 3.5% in tests with Cs, at 3 eV. VASP's error is given as a percentage only where the all-electron repulsion is over 3 eV. A null is a run that didn't converge or finish, as VASP's may not where its spheres overlap far.", "values": [{"distance_Å": 0.9, "all_electrons_eV": 185.4, "VASP_eV": {"Ge and Se at 400 eV": 139.7, "Ge_d and Se at 400 eV": 169.0, "Ge_sv_GW and Se_sv_GW at 900 eV": 328.9}, "error_in_%": {"Ge and Se at 400 eV": -24.7, "Ge_d and Se at 400 eV": -8.8, "Ge_sv_GW and Se_sv_GW at 900 eV": 77.4}}, {"distance_Å": 1.0, "all_electrons_eV": 114.1, "VASP_eV": {"Ge and Se at 400 eV": 102.3, "Ge_d and Se at 400 eV": 111.7, "Ge_sv_GW and Se_sv_GW at 900 eV": 175.5}, "error_in_%": {"Ge and Se at 400 eV": -10.4, "Ge_d and Se at 400 eV": -2.1, "Ge_sv_GW and Se_sv_GW at 900 eV": 53.7}}, {"distance_Å": 1.1, "all_electrons_eV": 71.71, "VASP_eV": {"Ge and Se at 400 eV": 72.23, "Ge_d and Se at 400 eV": 73.58, "Ge_sv_GW and Se_sv_GW at 900 eV": 94.68}, "error_in_%": {"Ge and Se at 400 eV": 0.7, "Ge_d and Se at 400 eV": 2.6, "Ge_sv_GW and Se_sv_GW at 900 eV": 32.0}}, {"distance_Å": 1.2, "all_electrons_eV": 44.88, "VASP_eV": {"Ge and Se at 400 eV": 48.6, "Ge_d and Se at 400 eV": 47.34, "Ge_sv_GW and Se_sv_GW at 900 eV": 51.9}, "error_in_%": {"Ge and Se at 400 eV": 8.3, "Ge_d and Se at 400 eV": 5.5, "Ge_sv_GW and Se_sv_GW at 900 eV": 15.6}}, {"distance_Å": 1.3, "all_electrons_eV": 27.24, "VASP_eV": {"Ge and Se at 400 eV": 30.69, "Ge_d and Se at 400 eV": 29.13, "Ge_sv_GW and Se_sv_GW at 900 eV": 28.51}, "error_in_%": {"Ge and Se at 400 eV": 12.7, "Ge_d and Se at 400 eV": 7.0, "Ge_sv_GW and Se_sv_GW at 900 eV": 4.7}}, {"distance_Å": 1.4, "all_electrons_eV": 15.41, "VASP_eV": {"Ge and Se at 400 eV": 17.73, "Ge_d and Se at 400 eV": 16.61, "Ge_sv_GW and Se_sv_GW at 900 eV": 15.18}, "error_in_%": {"Ge and Se at 400 eV": 15.1, "Ge_d and Se at 400 eV": 7.8, "Ge_sv_GW and Se_sv_GW at 900 eV": -1.5}}, {"distance_Å": 1.5, "all_electrons_eV": 7.474, "VASP_eV": {"Ge and Se at 400 eV": 8.787, "Ge_d and Se at 400 eV": 8.146, "Ge_sv_GW and Se_sv_GW at 900 eV": 7.169}, "error_in_%": {"Ge and Se at 400 eV": 17.6, "Ge_d and Se at 400 eV": 9.0, "Ge_sv_GW and Se_sv_GW at 900 eV": -4.1}}, {"distance_Å": 1.6, "all_electrons_eV": 2.21, "VASP_eV": {"Ge and Se at 400 eV": 2.88, "Ge_d and Se at 400 eV": 2.531, "Ge_sv_GW and Se_sv_GW at 900 eV": 2.097}}, {"distance_Å": 1.8, "all_electrons_eV": -3.338, "VASP_eV": {"Ge and Se at 400 eV": -3.185, "Ge_d and Se at 400 eV": -3.307, "Ge_sv_GW and Se_sv_GW at 900 eV": -3.328}}, {"distance_Å": 2.0, "all_electrons_eV": -5.244, "VASP_eV": {"Ge and Se at 400 eV": -5.221, "Ge_d and Se at 400 eV": -5.25, "Ge_sv_GW and Se_sv_GW at 900 eV": -5.248}}, {"distance_Å": 2.2, "all_electrons_eV": -5.461, "VASP_eV": {"Ge and Se at 400 eV": -5.47, "Ge_d and Se at 400 eV": -5.467, "Ge_sv_GW and Se_sv_GW at 900 eV": -5.475}}]}, "run_times": ["a free atom's levels in PySCF, in r²SCAN and then Hartree–Fock, to choose its frozen core, 2 runs (1 atoms): 3 to 7 s each on 16 vCPUs (AMD EPYC).", "all-electron runs of a free atom in PySCF: a search of its configurations in r²SCAN, and then LDA, PBE0, ωB97M-V, Hartree–Fock, MP2 and CCSD(T), 2 runs (1 atoms): 18 to 25 s each on 16 vCPUs (AMD EPYC).", "all-electron runs of the pair at each distance in PySCF: a search of its configurations in r²SCAN, and then LDA, PBE0, ωB97M-V, Hartree–Fock, MP2 and CCSD(T) (2 atoms): 1,599 s on 32 vCPUs (AMD EPYC).", "a search of the pair's configurations, in all-electron Hartree–Fock in PySCF (2 atoms): 292 s on 16 vCPUs (Intel Xeon).", "all-electron r²SCAN single points without spin in PySCF, of the pair and its atoms (2 atoms): 108 s on 16 vCPUs (AMD EPYC)."]}